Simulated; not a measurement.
{"material": "CuAu(101) on Pt₂Si(101) (ThH₂ structure)", "family": "metal films on silicides and a germanide", "design": {"metal": "CuAu(101)", "substrate": "Pt2Si(101)"}, "interface": "CuAu(101) on Pt₂Si(101) (ThH₂ structure)", "metal_structure": "L1₀", "model": "A clean film on a clean face, at 0 K. It is strained to a common cell with at least six of its atoms to a layer, and never to a smaller one or a multiple of that, even where the two lattices match, so it usually meets the face at many different sites. The work of adhesion is the work to part them, or twice the metal's surface energy if that is less. The contact angle follows from it by the Young–Dupré equation.", "method": "r²SCAN+rVV10 with PAW at 450 eV, in the DFT code. The learned potential PET-MAD searched for the face's reconstruction and the film's placing, and DFT relaxed the lowest that it found, with the ceramic's lower half held and the film's outer layers rigid. There is no dipole correction. Each material's crystal and surface energy, and an insulator's band edges, were calculated once beforehand, and aren't among this design's timed runs.", "check_against_measurements": {"summary": "No measurement of wetting was found for these crystals, so the values are unchecked. On insulating oxides and halides, the same method's changes were 0.73 J/m² off, against 0.84 for predicting none.", "properties": {}}, "known_limit": "The work to part is the strained film's, while the metal's surface energy is the unstrained one. The contact angle, the cap on the work of adhesion and any interface energy therefore mix the two, and may be biased where the strain changes the film's area by over 5%, as it does in this cell. The size of that bias wasn't calculated.", "warnings": ["The film is perfectly ordered, and none of its elements is let gather at a face. Its contact angle is only formal."], "work_of_adhesion_J_per_m2": 2.44, "work_to_part_J_per_m2": 2.44, "work_to_part_before_sides_relax_J_per_m2": 2.76, "work_to_part_by_PET_MAD_J_per_m2": 1.85, "given_back_as_sides_relax_J_per_m2": {"film": 0.25, "ceramic": 0.07}, "contact_angle_degrees": 43, "metal_surface_energy_J_per_m2": 1.41, "ceramic_surface_energy_mean_of_both_faces_J_per_m2": 1.71, "first_layer_above_highest_ceramic_atom_angstrom": 2.14, "first_layer_to_nearest_ceramic_atom": {"Au–Pt": {"least_angstrom": 2.66, "mean_angstrom": 2.79, "film_atoms": 8, "film_atoms_near_the_least": 8, "near_means_within_angstrom": 0.35}, "Au–Si": {"least_angstrom": 2.75, "mean_angstrom": 3.31, "film_atoms": 8, "film_atoms_near_the_least": 2, "near_means_within_angstrom": 0.35}, "Cu–Pt": {"least_angstrom": 2.51, "mean_angstrom": 2.61, "film_atoms": 8, "film_atoms_near_the_least": 8, "near_means_within_angstrom": 0.35}, "Cu–Si": {"least_angstrom": 2.41, "mean_angstrom": 3.01, "film_atoms": 8, "film_atoms_near_the_least": 3, "near_means_within_angstrom": 0.35}}, "in_the_top_angstrom_of_a_cell_of_the_bare_face": "1 Pt and 1 Si", "area_angstrom2": 98.0, "film_principal_strains": [-0.0114, -0.0396], "angle_as_laid_between_film_shortest_in_plane_bond_and_face_shortest_repeat_degrees": 4.9, "k_mesh": [4, 2, 1], "crystals": ["Pt₂Si is indexed in I4/mmm, with a = 3.935 Å, c = 5.933 Å, as DFT relaxed it. It started from the Crystallography Open Database's entry 1539010, which PET-MAD relaxed first.", "CuAu is indexed in P4/mmm, with a = 2.845 Å, c = 3.533 Å, as DFT relaxed it. It started from the Crystallography Open Database's entry 9004223, which PET-MAD relaxed first."], "structure_relaxed_by_PET_MAD": {"cell_angstrom": [[-6.231, 3.444, 0.0], [-9.777, -10.331, 0.0], [0.0, 0.0, 27.999]], "elements": ["Pt", "Pt", "Pt", "Pt", "Pt", "Pt", "Pt", "Si", "Si", "Si", "Si", "Si", "Si", "Si", "Pt", "Pt", "Pt", "Pt", "Pt", "Pt", "Pt", "Pt", "Pt", "Pt", "Pt", "Pt", "Pt", "Pt", "Si", "Si", "Si", "Si", "Si", "Si", "Si", "Pt", "Pt", "Pt", "Pt", "Pt", "Pt", "Pt", "Pt", "Pt", "Pt", "Pt", "Pt", "Pt", "Pt", "Si", "Si", "Si", "Si", "Si", "Si", "Si", "Pt", "Pt", "Pt", "Pt", "Pt", "Pt", "Pt", "Cu", "Cu", "Cu", "Cu", "Cu", "Cu", "Cu", "Cu", "Au", "Au", "Au", "Au", "Au", "Au", "Au", "Au", "Cu", "Cu", "Cu", "Cu", "Cu", "Cu", "Cu", "Cu", "Au", "Au", "Au", "Au", "Au", "Au", "Au", "Au", "Cu", "Cu", "Cu", "Cu", "Cu", "Cu", "Cu", "Cu", "Au", "Au", "Au", "Au", "Au", "Au", "Au", "Au", "Cu", "Cu", "Cu", "Cu", "Cu", "Cu", "Cu", "Cu", "Au", "Au", "Au", "Au", "Au", "Au", "Au", "Au"], "positions_angstrom": [[-8.539, -4.274, 5.5], [-12.606, -4.274, 5.5], [-6.636, -0.83, 5.5], [-4.472, -4.274, 5.5], [-10.442, -7.718, 5.5], [-4.732, 2.613, 5.5], [-2.569, -0.83, 5.5], [-10.542, -5.414, 6.004], [-14.609, -5.414, 6.004], [-8.638, -1.97, 6.004], [-6.475, -5.414, 6.004], [-2.668, 1.473, 6.004], [-6.735, 1.473, 6.004], [-4.572, -1.97, 6.004], [-8.441, -6.575, 6.941], [-12.508, -6.575, 6.941], [-6.538, -3.131, 6.941], [-10.605, -3.131, 6.941], [-0.567, 0.312, 6.941], [-4.634, 0.312, 6.941], [-8.701, 0.312, 6.941], [-10.474, -5.451, 8.523], [-14.541, -5.451, 8.523], [-8.571, -2.007, 8.523], [-6.407, -5.451, 8.523], [-2.601, 1.436, 8.523], [-6.668, 1.436, 8.523], [-4.504, -2.007, 8.523], [-8.394, -6.599, 9.353], [-12.461, -6.599, 9.353], [-6.491, -3.156, 9.353], [-10.558, -3.156, 9.353], [-0.521, 0.288, 9.353], [-4.588, 0.288, 9.353], [-8.655, 0.288, 9.353], [-8.495, -4.284, 10.167], [-12.557, -4.296, 10.192], [-6.598, -0.842, 10.183], [-4.426, -4.294, 10.186], [-10.399, -7.758, 10.178], [-4.694, 2.594, 10.19], [-2.524, -0.856, 10.194], [-8.408, -6.595, 11.752], [-12.435, -6.613, 11.778], [-6.48, -3.135, 11.782], [-10.556, -3.137, 11.804], [-0.526, 0.266, 11.825], [-4.577, 0.29, 11.791], [-8.675, 0.294, 11.814], [-8.488, -4.269, 12.651], [-12.515, -4.303, 12.726], [-6.592, -0.851, 12.691], [-4.422, -4.287, 12.745], [-10.351, -7.763, 12.716], [-4.678, 2.567, 12.721], [-2.516, -0.868, 12.745], [-10.459, -5.451, 13.386], [-14.505, -5.445, 13.338], [-8.585, -1.993, 13.431], [-6.464, -5.444, 13.335], [-2.581, 1.468, 13.412], [-6.655, 1.411, 13.444], [-4.58, -1.976, 13.442], [-14.683, -1.115, 15.064], [-20.382, -9.826, 15.785], [-17.487, -5.488, 15.75], [-13.515, -3.752, 15.16], [-9.56, -2.041, 15.781], [-21.523, -7.178, 15.458], [-16.428, -7.995, 15.814], [-18.637, -2.929, 14.987], [-16.052, -3.306, 15.786], [-12.106, -1.62, 15.909], [-18.951, -7.607, 15.381], [-14.9, -5.866, 15.951], [-11.002, -4.21, 15.829], [-13.165, 0.944, 15.687], [-17.85, -10.236, 15.555], [-20.092, -4.991, 15.727], [-16.549, -1.983, 18.068], [-12.517, -0.228, 18.063], [-19.381, -6.319, 17.914], [-15.461, -4.52, 18.095], [-11.397, -2.861, 18.086], [-23.421, -8.008, 17.957], [-18.293, -8.846, 17.837], [-14.308, -7.191, 18.094], [-13.983, -2.42, 17.869], [-9.936, -0.68, 18.027], [-16.849, -6.705, 18.045], [-12.887, -4.985, 17.896], [-15.054, 0.135, 17.954], [-20.846, -8.412, 17.949], [-15.721, -9.334, 17.965], [-18.006, -4.098, 17.941], [-14.244, -0.995, 20.283], [-20.019, -9.604, 20.283], [-17.132, -5.3, 20.283], [-13.13, -3.578, 20.283], [-9.128, -1.856, 20.283], [-21.134, -7.022, 20.283], [-16.017, -7.883, 20.283], [-18.246, -2.717, 20.283], [-15.688, -3.148, 20.283], [-11.686, -1.426, 20.283], [-18.576, -7.452, 20.283], [-14.574, -5.73, 20.283], [-16.803, -0.565, 20.283], [-22.578, -9.174, 20.283], [-17.461, -10.035, 20.283], [-19.69, -4.869, 20.283], [-15.819, -1.673, 22.499], [-11.817, 0.049, 22.499], [-18.706, -5.977, 22.499], [-14.704, -4.256, 22.499], [-10.703, -2.534, 22.499], [-22.708, -7.699, 22.499], [-17.592, -8.56, 22.499], [-13.59, -6.838, 22.499], [-13.261, -2.103, 22.499], [-19.036, -10.712, 22.499], [-16.148, -6.408, 22.499], [-12.146, -4.686, 22.499], [-14.375, 0.48, 22.499], [-20.15, -8.13, 22.499], [-21.264, -5.547, 22.499], [-17.263, -3.825, 22.499]]}, "structure_relaxed_by_DFT": {"cell_angstrom": [[-6.231, 3.444, 0.0], [-9.777, -10.331, 0.0], [0.0, 0.0, 27.999]], "elements": ["Pt", "Pt", "Pt", "Pt", "Pt", "Pt", "Pt", "Si", "Si", "Si", "Si", "Si", "Si", "Si", "Pt", "Pt", "Pt", "Pt", "Pt", "Pt", "Pt", "Pt", "Pt", "Pt", "Pt", "Pt", "Pt", "Pt", "Si", "Si", "Si", "Si", "Si", "Si", "Si", "Pt", "Pt", "Pt", "Pt", "Pt", "Pt", "Pt", "Pt", "Pt", "Pt", "Pt", "Pt", "Pt", "Pt", "Si", "Si", "Si", "Si", "Si", "Si", "Si", "Pt", "Pt", "Pt", "Pt", "Pt", "Pt", "Pt", "Cu", "Cu", "Cu", "Cu", "Cu", "Cu", "Cu", "Cu", "Au", "Au", "Au", "Au", "Au", "Au", "Au", "Au", "Cu", "Cu", "Cu", "Cu", "Cu", "Cu", "Cu", "Cu", "Au", "Au", "Au", "Au", "Au", "Au", "Au", "Au", "Cu", "Cu", "Cu", "Cu", "Cu", "Cu", "Cu", "Cu", "Au", "Au", "Au", "Au", "Au", "Au", "Au", "Au", "Cu", "Cu", "Cu", "Cu", "Cu", "Cu", "Cu", "Cu", "Au", "Au", "Au", "Au", "Au", "Au", "Au", "Au"], "positions_angstrom": [[-8.539, -4.274, 5.5], [-12.606, -4.274, 5.5], [-6.636, -0.83, 5.5], [-4.472, -4.274, 5.5], [-10.442, -7.718, 5.5], [-4.732, 2.613, 5.5], [-2.569, -0.83, 5.5], [-10.542, -5.414, 6.004], [-14.609, -5.414, 6.004], [-8.638, -1.97, 6.004], [-6.475, -5.414, 6.004], [-2.668, 1.473, 6.004], [-6.735, 1.473, 6.004], [-4.572, -1.97, 6.004], [-8.441, -6.575, 6.941], [-12.508, -6.575, 6.941], [-6.538, -3.131, 6.941], [-10.605, -3.131, 6.941], [-0.567, 0.312, 6.941], [-4.634, 0.312, 6.941], [-8.701, 0.312, 6.941], [-10.474, -5.451, 8.523], [-14.541, -5.451, 8.523], [-8.571, -2.007, 8.523], [-6.407, -5.451, 8.523], [-2.601, 1.436, 8.523], [-6.668, 1.436, 8.523], [-4.504, -2.007, 8.523], [-8.394, -6.599, 9.353], [-12.461, -6.599, 9.353], [-6.491, -3.156, 9.353], [-10.558, -3.156, 9.353], [-0.521, 0.288, 9.353], [-4.588, 0.288, 9.353], [-8.655, 0.288, 9.353], [-8.485, -4.292, 10.159], [-12.547, -4.303, 10.189], [-6.584, -0.852, 10.177], [-4.412, -4.302, 10.181], [-10.394, -7.76, 10.17], [-4.679, 2.594, 10.18], [-2.511, -0.865, 10.182], [-8.389, -6.612, 11.731], [-12.416, -6.624, 11.767], [-6.447, -3.158, 11.757], [-10.525, -3.158, 11.775], [-0.507, 0.255, 11.786], [-4.552, 0.281, 11.754], [-8.63, 0.269, 11.784], [-8.445, -4.297, 12.624], [-12.485, -4.327, 12.728], [-6.532, -0.876, 12.708], [-4.362, -4.333, 12.751], [-10.344, -7.778, 12.707], [-4.645, 2.553, 12.709], [-2.465, -0.887, 12.731], [-10.422, -5.471, 13.348], [-14.496, -5.463, 13.27], [-8.519, -2.026, 13.374], [-6.414, -5.464, 13.273], [-2.561, 1.437, 13.364], [-6.616, 1.404, 13.382], [-4.486, -2.016, 13.324], [-14.689, -1.132, 15.02], [-20.414, -9.917, 15.623], [-17.499, -5.527, 15.663], [-13.52, -3.785, 15.077], [-9.612, -2.038, 15.645], [-21.569, -7.231, 15.171], [-16.472, -7.972, 15.706], [-18.654, -2.997, 14.855], [-16.064, -3.339, 15.719], [-12.17, -1.652, 15.869], [-19.014, -7.652, 15.422], [-14.904, -5.898, 15.874], [-11.025, -4.236, 15.756], [-13.201, 0.936, 15.689], [-17.851, -10.234, 15.566], [-20.151, -5.054, 15.647], [-16.631, -2.031, 17.969], [-12.617, -0.266, 18.002], [-19.458, -6.352, 17.859], [-15.539, -4.56, 17.994], [-11.484, -2.914, 18.003], [-23.517, -8.05, 17.921], [-18.376, -8.877, 17.83], [-14.38, -7.248, 17.997], [-14.062, -2.455, 17.795], [-10.034, -0.716, 17.893], [-16.905, -6.736, 17.935], [-12.953, -5.025, 17.791], [-15.151, 0.099, 17.812], [-20.936, -8.451, 17.74], [-15.797, -9.381, 17.8], [-18.081, -4.136, 17.813], [-14.193, -0.988, 20.153], [-19.968, -9.597, 20.153], [-17.08, -5.293, 20.153], [-13.078, -3.571, 20.153], [-9.076, -1.849, 20.153], [-21.082, -7.014, 20.153], [-15.966, -7.875, 20.153], [-18.195, -2.71, 20.153], [-15.636, -3.14, 20.153], [-11.635, -1.419, 20.153], [-18.524, -7.445, 20.153], [-14.522, -5.723, 20.153], [-16.751, -0.558, 20.153], [-22.526, -9.167, 20.153], [-17.41, -10.028, 20.153], [-19.638, -4.862, 20.153], [-15.767, -1.666, 22.369], [-11.765, 0.056, 22.369], [-18.655, -5.97, 22.369], [-14.653, -4.248, 22.369], [-10.651, -2.526, 22.369], [-22.656, -7.692, 22.369], [-17.54, -8.553, 22.369], [-13.538, -6.831, 22.369], [-13.209, -2.096, 22.369], [-18.984, -10.705, 22.369], [-16.096, -6.401, 22.369], [-12.095, -4.679, 22.369], [-14.324, 0.487, 22.369], [-20.098, -8.122, 22.369], [-21.213, -5.54, 22.369], [-17.211, -3.818, 22.369]]}, "run_times": ["search of a film's placings with PET-MAD (127 atoms): 126 s on 16 vCPUs (AMD EPYC).", "r²SCAN+rVV10 relaxation of a slab, 5 runs (63 to 127 atoms): 36 to 634 s each on 16 vCPUs (AMD EPYC)."]}